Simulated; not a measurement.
{"series": "elimination from an adsorbed fragment, as the top layers change (reaction: GeH₂* → Ge* + H₂(g); crystal: Si; face: (001)-2×1; cover of the other sites: H; site: neighbouring atoms of two dimers in one row, bridged)", "what_changes": "the top layers", "about": "These values are gathered from the members' own records, and the series may have further members that aren't given here. A pair of members is compared in the methods that have both. The methods disagree on it if two put it in opposite orders, each by more than any stated margin, and it's otherwise too close to tell if one is within that margin. Signs are counted likewise. A percentage is null where the mean size is within the margin. Agreement between methods doesn't show that they're right.", "quantities": [{"quantity": "the barrier from the lowest earlier minimum on the surface to the saddle, in eV", "methods_and_checks": ["Plane-wave PAW DFT on slabs in the DFT code, with no zero-point terms. A learned potential proposed the structures, r²SCAN+rVV10 converged them, and any other method is a single point on those. This sort of step hasn't been checked against measurements. Where 17 of our saddles' energies from the gas were set against experiments, mostly for small molecules on silicon and metals, r²SCAN+rVV10 was off by 0.38 eV on average (70% of their mean size), and too low in 16. On the same structures the error was 0.30 eV (55%) in rev-vdW-DF2, 0.28 eV (51%) in RPBE. RPBE has no dispersion term, so can put a state that dispersion binds, as it does a large adsorbed molecule, far too high. The methods' agreement is therefore also counted without it. A value “on a cluster” is a hybrid's on the slab, corrected to the named method on a cluster that is cut from it, and so isn't independent of that hybrid's."], "members": [{"member": "the crystal's own, bridging neighbouring atoms of two dimers in one row (Si and Si)", "r²SCAN+rVV10": 1.64, "CCSD(T) on a cluster": 1.79, "HSE06-D3(BJ)": 1.7, "rev-vdW-DF2": 1.49, "RPBE": 1.54, "ωB97M-V": 1.8}, {"member": "with its top layer of Ge, bridging neighbouring atoms of two dimers in one row (Ge and Ge)", "note": "Its own record lists a doubt.", "r²SCAN+rVV10": 1.63, "CCSD(T) on a cluster": 1.81, "HSE06-D3(BJ)": 1.7, "rev-vdW-DF2": 1.46, "RPBE": 1.5, "ωB97M-V": 1.82}], "agreement": {"margin": 0.03, "all methods but CCSD(T) on a cluster and RPBE": {"on_each_member's_sign": {"agree": 2, "disagree": 0}, "on_each_pair's_order": {"agree": 0, "disagree": 0, "too_close_to_tell": 1}}, "all methods": {"on_each_member's_sign": {"agree": 2, "disagree": 0}, "on_each_pair's_order": {"agree": 0, "disagree": 0, "too_close_to_tell": 1}}, "HSE06-D3(BJ) against r²SCAN+rVV10": {"on_each_member's_sign": {"agree": 2, "disagree": 0}, "on_each_pair's_order": {"agree": 0, "disagree": 0, "too_close_to_tell": 1}, "mean_difference": 0.065, "mean_absolute_difference_as_percent_of_the_mean_size": 4.0, "mean_absolute_difference_in_changes_between_members_as_percent_of_their_mean_size": null}, "rev-vdW-DF2 against r²SCAN+rVV10": {"on_each_member's_sign": {"agree": 2, "disagree": 0}, "on_each_pair's_order": {"agree": 0, "disagree": 0, "too_close_to_tell": 1}, "mean_difference": -0.16, "mean_absolute_difference_as_percent_of_the_mean_size": 9.8, "mean_absolute_difference_in_changes_between_members_as_percent_of_their_mean_size": null}, "ωB97M-V against r²SCAN+rVV10": {"on_each_member's_sign": {"agree": 2, "disagree": 0}, "on_each_pair's_order": {"agree": 0, "disagree": 0, "too_close_to_tell": 1}, "mean_difference": 0.175, "mean_absolute_difference_as_percent_of_the_mean_size": 10.7, "mean_absolute_difference_in_changes_between_members_as_percent_of_their_mean_size": null}, "CCSD(T) on a cluster against r²SCAN+rVV10": {"on_each_member's_sign": {"agree": 2, "disagree": 0}, "on_each_pair's_order": {"agree": 0, "disagree": 0, "too_close_to_tell": 1}, "mean_difference": 0.165, "mean_absolute_difference_as_percent_of_the_mean_size": 10.1, "mean_absolute_difference_in_changes_between_members_as_percent_of_their_mean_size": null}, "RPBE against r²SCAN+rVV10": {"on_each_member's_sign": {"agree": 2, "disagree": 0}, "on_each_pair's_order": {"agree": 0, "disagree": 0, "too_close_to_tell": 1}, "mean_difference": -0.115, "mean_absolute_difference_as_percent_of_the_mean_size": 7.0, "mean_absolute_difference_in_changes_between_members_as_percent_of_their_mean_size": null}}}, {"quantity": "the largest rise on the whole way from the reactants to the products, any desorption included, in eV", "methods_and_checks": ["Plane-wave PAW DFT on slabs in the DFT code, with no zero-point terms. A learned potential proposed the structures, r²SCAN+rVV10 converged them, and any other method is a single point on those. This sort of step hasn't been checked against measurements. Where 17 of our saddles' energies from the gas were set against experiments, mostly for small molecules on silicon and metals, r²SCAN+rVV10 was off by 0.38 eV on average (70% of their mean size), and too low in 16. On the same structures the error was 0.30 eV (55%) in rev-vdW-DF2, 0.28 eV (51%) in RPBE. RPBE has no dispersion term, so can put a state that dispersion binds, as it does a large adsorbed molecule, far too high. The methods' agreement is therefore also counted without it. A value “on a cluster” is a hybrid's on the slab, corrected to the named method on a cluster that is cut from it, and so isn't independent of that hybrid's."], "members": [{"member": "the crystal's own, bridging neighbouring atoms of two dimers in one row (Si and Si)", "r²SCAN+rVV10": 1.64, "CCSD(T) on a cluster": 1.79, "HSE06-D3(BJ)": 1.7, "rev-vdW-DF2": 1.49, "RPBE": 1.54, "ωB97M-V": 1.8}, {"member": "with its top layer of Ge, bridging neighbouring atoms of two dimers in one row (Ge and Ge)", "note": "Its own record lists a doubt.", "r²SCAN+rVV10": 1.63, "CCSD(T) on a cluster": 1.81, "HSE06-D3(BJ)": 1.7, "rev-vdW-DF2": 1.46, "RPBE": 1.5, "ωB97M-V": 1.82}], "agreement": {"margin": 0.03, "all methods but CCSD(T) on a cluster and RPBE": {"on_each_member's_sign": {"agree": 2, "disagree": 0}, "on_each_pair's_order": {"agree": 0, "disagree": 0, "too_close_to_tell": 1}}, "all methods": {"on_each_member's_sign": {"agree": 2, "disagree": 0}, "on_each_pair's_order": {"agree": 0, "disagree": 0, "too_close_to_tell": 1}}, "HSE06-D3(BJ) against r²SCAN+rVV10": {"on_each_member's_sign": {"agree": 2, "disagree": 0}, "on_each_pair's_order": {"agree": 0, "disagree": 0, "too_close_to_tell": 1}, "mean_difference": 0.065, "mean_absolute_difference_as_percent_of_the_mean_size": 4.0, "mean_absolute_difference_in_changes_between_members_as_percent_of_their_mean_size": null}, "rev-vdW-DF2 against r²SCAN+rVV10": {"on_each_member's_sign": {"agree": 2, "disagree": 0}, "on_each_pair's_order": {"agree": 0, "disagree": 0, "too_close_to_tell": 1}, "mean_difference": -0.16, "mean_absolute_difference_as_percent_of_the_mean_size": 9.8, "mean_absolute_difference_in_changes_between_members_as_percent_of_their_mean_size": null}, "ωB97M-V against r²SCAN+rVV10": {"on_each_member's_sign": {"agree": 2, "disagree": 0}, "on_each_pair's_order": {"agree": 0, "disagree": 0, "too_close_to_tell": 1}, "mean_difference": 0.175, "mean_absolute_difference_as_percent_of_the_mean_size": 10.7, "mean_absolute_difference_in_changes_between_members_as_percent_of_their_mean_size": null}, "CCSD(T) on a cluster against r²SCAN+rVV10": {"on_each_member's_sign": {"agree": 2, "disagree": 0}, "on_each_pair's_order": {"agree": 0, "disagree": 0, "too_close_to_tell": 1}, "mean_difference": 0.165, "mean_absolute_difference_as_percent_of_the_mean_size": 10.1, "mean_absolute_difference_in_changes_between_members_as_percent_of_their_mean_size": null}, "RPBE against r²SCAN+rVV10": {"on_each_member's_sign": {"agree": 2, "disagree": 0}, "on_each_pair's_order": {"agree": 0, "disagree": 0, "too_close_to_tell": 1}, "mean_difference": -0.115, "mean_absolute_difference_as_percent_of_the_mean_size": 7.0, "mean_absolute_difference_in_changes_between_members_as_percent_of_their_mean_size": null}}}, {"quantity": "the reaction energy, in eV", "methods_and_checks": ["Plane-wave PAW DFT on slabs in the DFT code, with no zero-point terms. A learned potential proposed the structures, r²SCAN+rVV10 converged them, and any other method is a single point on those. This sort of step hasn't been checked against measurements. Where 17 of our saddles' energies from the gas were set against experiments, mostly for small molecules on silicon and metals, r²SCAN+rVV10 was off by 0.38 eV on average (70% of their mean size), and too low in 16. On the same structures the error was 0.30 eV (55%) in rev-vdW-DF2, 0.28 eV (51%) in RPBE. RPBE has no dispersion term, so can put a state that dispersion binds, as it does a large adsorbed molecule, far too high. The methods' agreement is therefore also counted without it. A value “on a cluster” is a hybrid's on the slab, corrected to the named method on a cluster that is cut from it, and so isn't independent of that hybrid's."], "members": [{"member": "the crystal's own, bridging neighbouring atoms of two dimers in one row (Si and Si)", "r²SCAN+rVV10": 0.67, "CCSD(T) on a cluster": 0.71, "HSE06-D3(BJ)": 0.71, "rev-vdW-DF2": 0.46, "RPBE": 0.41, "ωB97M-V": 0.81}, {"member": "with its top layer of Ge, bridging neighbouring atoms of two dimers in one row (Ge and Ge)", "note": "Its own record lists a doubt.", "r²SCAN+rVV10": 0.56, "CCSD(T) on a cluster": 0.61, "HSE06-D3(BJ)": 0.6, "rev-vdW-DF2": 0.3, "RPBE": 0.27, "ωB97M-V": 0.73}], "agreement": {"margin": 0.03, "all methods but CCSD(T) on a cluster and RPBE": {"on_each_member's_sign": {"agree": 2, "disagree": 0}, "on_each_pair's_order": {"agree": 1, "disagree": 0}}, "all methods": {"on_each_member's_sign": {"agree": 2, "disagree": 0}, "on_each_pair's_order": {"agree": 1, "disagree": 0}}, "HSE06-D3(BJ) against r²SCAN+rVV10": {"on_each_member's_sign": {"agree": 2, "disagree": 0}, "on_each_pair's_order": {"agree": 1, "disagree": 0}, "mean_difference": 0.04, "mean_absolute_difference_as_percent_of_the_mean_size": 6.5, "mean_absolute_difference_in_changes_between_members_as_percent_of_their_mean_size": 0.0}, "rev-vdW-DF2 against r²SCAN+rVV10": {"on_each_member's_sign": {"agree": 2, "disagree": 0}, "on_each_pair's_order": {"agree": 1, "disagree": 0}, "mean_difference": -0.235, "mean_absolute_difference_as_percent_of_the_mean_size": 38.2, "mean_absolute_difference_in_changes_between_members_as_percent_of_their_mean_size": 45.5}, "ωB97M-V against r²SCAN+rVV10": {"on_each_member's_sign": {"agree": 2, "disagree": 0}, "on_each_pair's_order": {"agree": 1, "disagree": 0}, "mean_difference": 0.155, "mean_absolute_difference_as_percent_of_the_mean_size": 25.2, "mean_absolute_difference_in_changes_between_members_as_percent_of_their_mean_size": 27.3}, "CCSD(T) on a cluster against r²SCAN+rVV10": {"on_each_member's_sign": {"agree": 2, "disagree": 0}, "on_each_pair's_order": {"agree": 1, "disagree": 0}, "mean_difference": 0.045, "mean_absolute_difference_as_percent_of_the_mean_size": 7.3, "mean_absolute_difference_in_changes_between_members_as_percent_of_their_mean_size": 9.1}, "RPBE against r²SCAN+rVV10": {"on_each_member's_sign": {"agree": 2, "disagree": 0}, "on_each_pair's_order": {"agree": 1, "disagree": 0}, "mean_difference": -0.275, "mean_absolute_difference_as_percent_of_the_mean_size": 44.7, "mean_absolute_difference_in_changes_between_members_as_percent_of_their_mean_size": 27.3}}}]}